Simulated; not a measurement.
{"formula": "La3Se4", "space_group": "I-43d", "property": "sound speeds, the Debye temperature, and rough estimates of the thermal conductivity", "method": {"name": "Christoffel's equation for sound, starting from the crystal as relaxed in vdW-DF-cx", "program": "VASP 6.6.1", "run_in": "vdW-DF-cx", "by_quantity": ["Debye temperature, longitudinal speed of sound, transverse speed of sound: vdW-DF-cx, from the elastic constants"], "in_general": "The elastic constants, from strained cells in the ground state's own method, give the speeds and the Debye temperature. Cahill's model gives the conductivity of a glass, and Slack's formula a rough one for the crystal, with no scattering calculated and the anharmonicity guessed from Poisson's ratio. In our test on 51 measured crystals, with r²SCAN's elastic constants, Slack's was typically off by a factor of 2.6, either way. The ground state's own program gives the stresses. Our own scripts fit the elastic constants to them, and apply the published formulas."}, "structure": {"cell": {"a": 8.981}, "sites": [["La", "12a", 0.375, 0, 0.25], ["Se", "16c", 0.0763, 0.0763, 0.0763]], "relaxed_in": "vdW-DF-cx", "starting_structure": "a measured one from the Crystallography Open Database"}, "values": {"longitudinal_sound_speed_of_a_polycrystal_in_km/s": 4.18, "shear_sound_speed_of_a_polycrystal_in_km/s": 2.22, "Debye_mean_of_the_sound_speeds_in_km/s": 2.47, "highest_sound_speed_in_any_direction_in_km/s": 4.27, "lowest_sound_speed_in_any_direction_in_km/s": 2.13, "acoustic_impedance_of_a_polycrystal_in_MRayl": 28.1, "Debye_temperature_from_the_elastic_constants_in_K": 249, "least_lattice_thermal_conductivity_at_300_K_by_Cahill's_model_in_W/(m_K)": 0.52, "lattice_thermal_conductivity_at_300_K_by_Slack's_formula_in_W/(m_K)": null}, "notes_on_the_results": {"notes": ["Sound, from the elastic constants by VASP's vdW-DF-cx: in a polycrystal 4.18 km/s lengthwise and 2.22 in shear, from a bulk modulus of 73.4 GPa, a shear modulus of 33.0 GPa and a density of 6.72 g/cm³. Its acoustic impedance is 28.1 MRayl.", "The three waves' speeds in km/s are 4.27, 2.13 and 2.13 along a. Over all directions they range from 2.13 to 4.27.", "Debye temperature: 249 K, from a mean speed of 2.47 km/s, which is over the single crystal's directions and weights the slowest waves most.", "Cahill's model gives 0.52 W/(m K) at 300 K for the conductivity that its lattice would have as a glass, which is roughly the least that it could have.", "In vdW-DF-cx it is a metal, whose electrons carry and scatter heat, so Slack's estimate is left out."]}, "run_times": {"this_calculation": ["The learned potential PET-OMat, finite-difference Hessian to precondition DFT's relaxation, 2 runs (14 atoms): 9 s each on 4 vCPUs (Intel Xeon).", "VASP, vdW-DF-cx relaxation in a fixed cell for the elastic constants, 2 runs (14 atoms, 8×8×8 k-mesh): 25 min (4 steps) and 27 min (3 steps) on 16 vCPUs (Intel Xeon).", "Together these used 14 vCPU-hours."]}}